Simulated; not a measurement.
{"formula": "CaAu6Si2", "space_group": "P4/mmm", "property": "orbital make-up of the electronic states", "method": {"name": "r²SCAN, with Löwdin's projections of the states", "program": "our DFT code", "known_error": "In our tests on 61 crystals, our DFT code and VASP agreed within 0.05 eV on a centre and 1 point on a share nine times in ten, but another choice of orbitals often changes a share by 10 to 60% of itself, and typically moves a centre by 0.1 eV, or by 0.3 for an early metal's d and 0.7 for a metal's p."}, "notes": ["Our DFT code projects the states on free atoms' orbitals, made orthogonal by Löwdin's method, and our own script averages over energy, so counts and shares are approximate.", "A shell's centre is the mean energy of the middle 80% of its filled states, over all its element's atoms, and its marks are the means around their 10% and 90% points. Its count includes its share of the bonds, so a formally empty shell has one too.", "Energies are from the Fermi level, and states are counted down to −12 eV, or −17 for Si 3p. A shell may have gaps between its marks, so its centre is a mean and needn't be a level. Weight in a distant band can pull a mark far out, and the centre too.", "Densities of states are of both spins, and are converged to about 5%, except beside narrow peaks and in dips. Those at the Fermi level are averaged over about 0.1 eV, so beside a steep edge they take in its tail.", "The empty d shell of Ca is projected on for the shares, and not for the counts.", "The d shell of Ca is wide enough to take in part of the neighbours' states, so its weight at the Fermi level can be too high.", "These states are calculated without spin–orbit coupling, which would split Au 5d."], "caution": "Some of these results are doubtful; see the notes after them.", "structure": {"cell": {"a": 4.417, "c": 8.469}, "sites": [["Ca", "1a", 0, 0, 0], ["Au", "1b", 0, 0, 0.5], ["Au", "1d", 0.5, 0.5, 0.5], ["Au", "4i", 0, 0.5, 0.272], ["Si", "2h", 0.5, 0.5, 0.1397]], "relaxed_in": "r²SCAN", "starting_structure": "a calculated one from the Alexandria database"}, "values": {"filled_shells": {"Au 5d": {"electrons_per_atom": 9.7, "centre_eV": -4.82, "lower_mark_eV": -6.6, "upper_mark_eV": -2.9}, "Si 3p": {"electrons_per_atom": 3.3, "centre_eV": -4.2, "lower_mark_eV": -7.8, "upper_mark_eV": -0.8}}, "states_at_the_fermi_level_per_eV_per_atom": 0.28, "mean_states_per_eV_per_atom_in_ranges_from_the_fermi_level": {"−1.5 to 0 eV": 0.31, "−0.3 to 0 eV": 0.27, "0 to 0.3 eV": 0.3, "0 to 1.5 eV": 0.28}, "shares_at_the_fermi_level_percent": {"Si 3p": 25, "Au 5d": 20, "Ca 3d": 10, "the rest": 45}, "states_at_the_fermi_level_per_eV_per_atom_of_its_element": {"Ca 3d": 0.24, "Au 5d": 0.085, "Si 3p": 0.32}}, "ground_state": {"method": "r²SCAN", "program": "our DFT code", "energy_above_hull_meV_per_atom": 2, "magnetic_order": "none"}, "notes_on_the_results": {"notes": ["Within 1.5 eV of the Fermi level the density of states, per eV and atom and averaged over about 0.1 eV, is highest (0.45) at the lower end of that range. Within 1.5 eV of the Fermi level it is lowest (0.24) at the upper end of that range.", "The rest of the states lies in shells that aren't named, such as most elements' outer s, or in no orbital, as between the atoms. At the Fermi level it is so large that the named shells are a poor description. Most metals' empty p shells aren't projected on, so their neighbours' counts and shares take in part of that weight."]}, "run_times": {"this_property": ["Our DFT code, r²SCAN single point with density of states, 2 runs (9 atoms, 320 k-points, 1,800-point k-mesh for the density of states): 14 to 15 s each on 16 vCPUs (AMD EPYC).", "Of these, the runs added for the analysis of the shells (methods run: r²SCAN) used 4.0 vCPU-minutes.", "Of these, the runs added for the analysis of the Fermi level (methods run: r²SCAN) used 3.7 vCPU-minutes.", "A calculation may also rest on runs that weren't added for it."]}}